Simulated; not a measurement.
{"material": "amorphous Fe₈₄.₇B₇.₈P₃.₈Si₂.₈Cu₀.₇C₀.₂", "nominal_atomic_percent": {"B": 7.8, "C": 0.2, "Cu": 0.7, "Fe": 84.7, "P": 3.8, "Si": 2.8}, "how_its_cells_were_made": "The learned potential PET-OMat-S 1.0 cooled 4 melts of about 98 atoms (starting temperature 2500 to 2700 K) at 68 to 75 K/ps, with its pressure corrected to DFT's, to 45% of their starting temperature, and then to 300 K in a few ps. VASP, in r²SCAN at one k-point, with collinear spin from a ferromagnetic start, then relaxed each glass's atoms and volume at 0 K. So fast a quench leaves more disorder than a real glass has, and the composition may really crystallise or unmix.", "cell": "Number 2 of 4. One cell's values scatter about the glass's.", "atoms_in_the_cell": {"B": 7, "Cu": 1, "Fe": 83, "P": 4, "Si": 3}, "structure": {"method": "A learned potential's quench, relaxed in r²SCAN by VASP.", "cubic_cell_side_angstrom": 10.424, "positions_angstrom": {"B": [[4.67, 9.44, 4.59], [1.65, 5.12, 2.83], [7.73, 0.81, 5.47], [2.1, 1.4, 6.98], [1.09, 8.75, 4.74], [4.69, 9.38, 9.6], [6.3, 6.8, 3.17]], "Cu": [[7.78, 5.82, 9.12]], "Fe": [[0.72, 3.29, 7.55], [3.2, 0.71, 5.24], [9.74, 9.24, 7.85], [2.2, 4.4, 9.93], [6.59, 1.98, 9.78], [7.71, 5.31, 3.46], [8.79, 3.35, 2.64], [8.67, 3.27, 8.26], [5.62, 5.23, 4.5], [0.75, 0.2, 3.89], [2.69, 1.52, 2.98], [8.21, 7.33, 7.16], [8.75, 2.89, 0.24], [3.97, 7.75, 8.27], [2.9, 9.17, 3.41], [0.86, 0.55, 8.58], [0.37, 8.79, 10.38], [10.1, 7.03, 8.93], [0.95, 3.22, 3.57], [2.43, 1.93, 0.66], [10.25, 4.7, 9.51], [9.24, 6.45, 5.06], [9.67, 5.3, 7.18], [2.65, 9.59, 9.83], [9.04, 9.9, 2.24], [3.33, 6.13, 6.22], [8.21, 7.7, 3.08], [4.43, 7.28, 4.28], [1.33, 10.34, 1.54], [5.57, 0.7, 5.71], [8.3, 8.66, 9.77], [3.75, 4.69, 8.07], [6.23, 4.07, 8.44], [6.37, 9.97, 0.49], [2.92, 8.58, 5.81], [7.54, 9.63, 6.7], [3.43, 10.32, 7.64], [5.14, 5.87, 9.87], [2.43, 6.82, 9.88], [4.39, 1.01, 9.84], [5.86, 10.35, 8.22], [6.93, 7.38, 5.1], [1.64, 8.4, 8.09], [4.52, 2.8, 4.03], [6.91, 7.01, 0.98], [6.23, 7.99, 8.93], [9.4, 1.11, 6.69], [3.24, 4.8, 4.17], [5.04, 0.55, 3.26], [7.12, 2.73, 4.79], [0.79, 2.02, 5.51], [10.36, 1.7, 1.96], [1.07, 10.07, 6.33], [3.9, 10.21, 1.35], [2.91, 3.16, 6.06], [1.08, 4.88, 5.51], [7.46, 1.37, 1.89], [8.11, 0.47, 8.76], [9.31, 9.13, 5.01], [9.63, 0.53, 0.06], [7.5, 4.81, 6.27], [7.06, 2.0, 7.1], [4.47, 7.89, 0.56], [3.09, 4.0, 1.8], [9.14, 1.39, 4.1], [7.11, 9.99, 4.0], [5.59, 8.63, 2.63], [1.73, 6.84, 4.23], [10.11, 5.41, 3.19], [8.86, 5.36, 1.01], [6.74, 4.14, 0.62], [5.72, 6.23, 7.11], [0.49, 7.45, 6.32], [0.57, 3.93, 1.33], [0.84, 6.32, 1.21], [0.34, 8.26, 2.85], [3.11, 6.56, 2.29], [5.18, 5.44, 2.05], [4.73, 2.12, 7.76], [5.33, 8.65, 6.39], [5.0, 2.19, 1.51], [2.59, 2.27, 8.73], [5.24, 3.74, 6.19]], "P": [[0.5, 2.52, 9.85], [2.25, 8.32, 1.26], [6.4, 3.48, 2.78], [9.25, 7.59, 1.1]], "Si": [[9.38, 3.77, 5.09], [4.45, 3.44, 10.01], [1.51, 5.73, 7.87]]}}, "density": {"method": "The volume that VASP's r²SCAN gave after the learned potential's quench.", "known_error": "Against 31 measured amorphous metals it was 3% high on average, and its root-mean-square error in a change was 9%.", "g_per_cm3": 7.3}}